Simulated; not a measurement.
{"formula": "Rb3Ac2BiS6", "space_group": "C2/m", "property": "point defect", "of": {"defect": "Sn on Bi's site"}, "method": {"name": "DD-RSH-CAM supercell at one k-point, with the atoms held where r²SCAN+rVV10 left them after a search in PBEsol, and corrected for its size", "program": "VASP 6.6.1, with our DFT code for the band gap and the permittivities, and pydefect 0.10.1 for the correction", "known_error": "Seventeen donors' levels were 0.19 eV from measured ones on average, but the six deeper than 0.1 eV were 0.4 off and the worst 1.7."}, "notes": ["Charges from +1 to −1 were calculated, in a supercell of 48 atoms whose images lie 11.8 Å apart. There, at one mean-value k-point, away from Γ, VASP relaxed nine defect structures with PBEsol, and then, with r²SCAN+rVV10, the best at each charge that the defect held. A relaxation stops, often at its first step in the second functional, once it is predicted to gain under 4 meV more in the first or 8 meV in the second, and that gain is counted. One that runs out of steps may have up to 50 meV left. The size correction (after Kumagai and Oba) uses a static permittivity of 9 to 22 by axis.", "VASP then ran DD-RSH-CAM on four of the defect's structures and on the perfect cell, with the atoms held. Those are the states that were stable in r²SCAN or might become so, and the hybrid hasn't tested any other charge. The valence-band top is the perfect cell's highest level, moved by r²SCAN's step from its k-point to the true top, and the gap of 4.3 eV is DD-RSH-CAM's by our DFT code. These values leave out spin–orbit coupling, which narrows the ground state's gap by 0.53 eV. DD-RSH-CAM's share of exact exchange falls from 100% at short range to 21% at long range, which is the inverse of the crystal's electronic permittivity, and is half way between at 0.4 Å.", "Only the nearest neighbours are listed, so longer bonds may be left out.", "The remaining notes are on the crystal's structure and ground state.", "Without spin–orbit coupling, the gap in r²SCAN+rVV10 of a compound of Pb, Bi or Po can be far wider than the real one, as it is in PbTe and Bi₂Te₃.", "With spin–orbit coupling a gap in r²SCAN+rVV10 is usually too narrow, so it needn't be nearer the real one than the gap without."], "structure": {"cell": {"a": 7.508, "b": 13.004, "c": 8.04, "beta": 108.14}, "sites": [["Rb", "2a", 0, 0, 0], ["Rb", "4g", 0, 0.3337, 0], ["Bi", "2d", 0, 0.5, 0.5], ["Ac", "4h", 0, 0.1667, 0.5], ["S", "4i", 0.2467, 0, 0.7055], ["S", "8j", 0.2295, 0.3391, 0.7059]], "relaxed_in": "r²SCAN+rVV10", "starting_structure": "a calculated one from the Alexandria database"}, "values": {"host_band_gap_eV": 4.34, "stable_charges": [1, -1], "transition_levels": [{"charges": "+1/-1", "above_valence_band_eV": 1.99, "below_conduction_band_eV": 2.35}]}, "ground_state": {"method": "r²SCAN+rVV10", "program": "our DFT code", "energy_above_hull_meV_per_atom": 3, "magnetic_order": "none"}, "notes_on_the_results": {"notes": ["As the Fermi level rises through the gap, the defect's charge goes from +1 to −1. (+1/−1) lies 1.99 eV above the valence-band top and 2.35 eV below the conduction-band bottom. It takes more than one electron at once (negative U), and there the charge 0 lies 0.15 eV higher.", "Counting from the valence-band top, the study from r²SCAN+rVV10's energies, in HSE06's gap of 3.8 eV, has (+1/0) at 1.49 eV; (0/−1) at 1.62 eV. That puts (+1/0) 2.27 eV and (0/−1) 2.14 eV below HSE06's conduction-band bottom. That study's energy at a charge of 0 isn't plain r²SCAN's, whose self-interaction tends to spread a carrier. The trapped hole's energy is taken from its orbital, as calculated in the same structure without that carrier.", "At a charge of −1, it has 6 S at 2.94 to 3.00 Å, where Bi had 6 S at 2.88 Å. At a charge of +1, it has 6 S at 2.66 Å, where Bi had 6 S at 2.88 Å.", "With self-interaction taken out, the study in r²SCAN traps a hole 1.62 eV from the valence-band top, at a charge of 0. Methods can differ by half an eV or more on such a carrier, even on one structure."]}, "run_times": {"this_property": ["Our DFT code, r²SCAN DFPT permittivity and Born charges with their ground state (12 atoms, 3×3×3 k-mesh, 4×4×4 k-mesh for the field's response in a reduced basis, 384-point k-mesh for the sum of the electric susceptibility): 98 s on 16 vCPUs (AMD EPYC).", "Our DFT code, RPA@r²SCAN dielectric matrix at one q-point with its ground state (12 atoms, 1 k-point, 1,556 empty bands, 150 eV screening cutoff): 16 s on 16 vCPUs (AMD EPYC).", "Our DFT code, DD-RSH-CAM single point (12 atoms, 18 k-points): 96 s on 16 vCPUs (Intel Xeon).", "Our DFT code, DD-RSH-CAM's screened stand-in single point with band energies (12 atoms, 18 k-points, bands at 6 k-points): 5.1 min on 16 vCPUs (Intel Xeon).", "Our DFT code, r²SCAN single point, 2 runs (12 atoms): 9 s (3×3×3 k-mesh) and 23 s (5×5×5 k-mesh) on 4 vCPUs (AMD EPYC).", "Our DFT code, r²SCAN single point with band energies, 3 runs (12 atoms, 3×3×3 k-mesh): from 13 s (bands at 75 k-points) to 14 s (bands at 78 k-points) on 16 vCPUs (AMD EPYC), summing to 40 s.", "Our DFT code, r²SCAN single point with band energies (12 atoms, 63 k-points, bands at 4 k-points): 28 s on 4 vCPUs (AMD EPYC).", "Our DFT code, HSE06 single point with band energies (12 atoms, 18 k-points, bands at 6 k-points): 3.9 min on 16 vCPUs (AMD EPYC).", "Our DFT code, r²SCAN DFPT Γ-point phonons, permittivity and Born charges with their ground state (12 atoms, 3×3×3 k-mesh, 4×4×4 k-mesh for the field's response in a reduced basis, 384-point k-mesh for the sum of the electric susceptibility): 3.8 min on 16 vCPUs (AMD EPYC).", "pydefect, finite-size charge corrections, 17 runs: 1 to 3 s each on 4 vCPUs, summing to 36 s.", "Its runs, timed or not, include those on the perfect crystal, and the semilocal search for the defect's structures."]}}